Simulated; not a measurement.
{"formula": "In4S3", "space_group": "Pnnm", "property": "electronic permittivity and Born charges", "method": {"name": "HSE06 perturbation theory, with the ions held, on the structure from r²SCAN+rVV10", "program": "dft", "known_error": "In our tests of HSE06 on 19 crystals without moments, the electronic permittivity was typically 2% from the measured one, and at worst 35% too low."}, "notes": ["The structure's stability wasn't tested in HSE06."], "caution": "Some of these results are doubtful; see the notes after them.", "values": {"electronic_permittivity": null, "refractive_index": null, "principal_refractive_indices": null, "birefringence": null, "reflectance_below_the_gap": null, "electronic_polarisability_Å3_per_formula_unit": null, "electronic_permittivity_tensor": null, "born_charges_e": null}, "structure": {"cell": {"a": 12.132, "b": 14.986, "c": 3.9}, "sites": [["In", "4g", 0.0274, 0.1889, 0], ["In", "4g", 0.106, 0.4242, 0], ["In", "4g", 0.1412, 0.0288, 0], ["In", "4g", 0.1618, 0.7062, 0], ["S", "4g", 0.3394, 0.095, 0], ["S", "4g", 0.3368, 0.4242, 0], ["S", "4g", 0.3573, 0.766, 0]], "relaxed_in": "r²SCAN+rVV10", "starting_structure": "a guess, made by putting other elements into another crystal's structure, and relaxing or resizing it with learned potentials"}, "ground_state": {"method": "r²SCAN+rVV10", "program": "dft", "energy_above_hull_meV_per_atom": 21, "magnetic_order": "none"}, "notes_on_the_results": {"notes": ["Those differ slightly, which adds to the error of any difference between the runs, and can by itself fail a check.", "The numbers that follow are only as calculated, and are too unsure to count as results. The response to a field didn't converge with the k-points of our usual mesh, and no finer one was run.", "Electronic permittivity ε∞, with the ions held: 9.55 along a, 10.28 along b and 7.83 along c, with a mean of 9.22. Well below the gap and above the vibrations, the mean gives a refractive index of 3.037, and the birefringence is 0.408.", "Born charges in e, as means over directions, with their range over an element's sites: In +2.09 to +2.68, S −3.34 to −3.09.", "Where the gap without exact exchange is narrow or closed, as it is here, HSE06's electronic permittivity can be far off.", "The remaining notes are on the crystal's structure and ground state.", "At its size, the gap in r²SCAN+rVV10 is typically 20 to 40% too narrow, by our tests, and can be under half the real one."]}, "run_times": {"this_property": ["HSE06 single point (28 atoms, 12 k-points): 40 s on 16 vCPUs (AMD EPYC).", "HSE06 DFPT permittivity and Born charges with their ground state (28 atoms, 12 k-points): 43 min on 32 vCPUs (AMD EPYC).", "r²SCAN DFPT permittivity and Born charges with their ground state (28 atoms, 12 k-points): 5.3 min on 16 vCPUs (AMD EPYC).", "r²SCAN DFPT permittivity and Born charges with their ground state (28 atoms, 56 k-points, 260-point k-mesh for the density and further k-points of its own for the field's response): 6.4 min on 16 vCPUs (AMD EPYC).", "Together these used 26 vCPU-hours."]}}